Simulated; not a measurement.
{"formula": "HgSe", "space_group": "F-43m", "property": "orbital make-up of the electronic states", "method": {"name": "r²SCAN+rVV10, with Löwdin's projections of the states", "program": "our DFT code", "known_error": "In our tests on 61 crystals, our DFT code and VASP agreed within 0.05 eV on a centre and 1 point on a share nine times in ten, but another choice of orbitals often changes a share by 10 to 60% of itself, and typically moves a centre by 0.1 eV, or by 0.3 for an early metal's d and 0.7 for a metal's p."}, "notes": ["Our DFT code projects the states on free atoms' orbitals, made orthogonal by Löwdin's method, and our own script averages over energy, so counts and shares are approximate.", "A shell's centre is the mean energy of the middle 80% of its filled states, over all its element's atoms, and its marks are the means around their 10% and 90% points. Its count includes its share of the bonds, so a formally empty shell has one too.", "Energies are from the Fermi level, and states are counted down to −17 eV. A shell may have gaps between its marks, so its centre is a mean and needn't be a level. Weight in a distant band can pull a mark far out, and the centre too.", "Densities of states are of both spins, and are converged to about 5%, except beside narrow peaks and in dips. Those at the Fermi level are averaged over about 0.1 eV, so beside a steep edge they take in its tail.", "The rest of the states lies in shells that aren't named, such as most elements' outer s, or in no orbital, as between the atoms. Most metals' empty p shells aren't projected on, so their neighbours' counts and shares take in part of that weight.", "These states are calculated without spin–orbit coupling, which would split Hg 5d and Se 4p.", "The remaining notes are on the crystal's structure and ground state.", "A real form can lie above another if it is made at high pressure or temperature. DFT can also misrank two forms, as r²SCAN puts rutile above anatase, and hcp Co above bcc."], "caution": "The crystal's structure or ground state is in some doubt; see the notes after the results.", "structure": {"cell": {"a": 6.144}, "sites": [["Hg", "4a", 0, 0, 0], ["Se", "4c", 0.25, 0.25, 0.25]], "relaxed_in": "r²SCAN+rVV10", "starting_structure": "a measured one from the Crystallography Open Database"}, "values": {"filled_shells": {"Hg 5d": {"electrons_per_atom": 10.0, "centre_eV": -6.68, "lower_mark_eV": -7.1, "upper_mark_eV": -5.4}, "Se 4p": {"electrons_per_atom": 4.9, "centre_eV": -2.62, "lower_mark_eV": -6.4, "upper_mark_eV": -0.8}}, "states_at_the_fermi_level_per_eV_per_atom": 0.007, "mean_states_per_eV_per_atom_in_ranges_from_the_fermi_level": {"−1.5 to 0 eV": 0.58, "−0.3 to 0 eV": 0.14, "0 to 0.3 eV": 0.003, "0 to 1.5 eV": 0.041}, "shares_at_the_fermi_level_percent": {"Se 4p": 86, "Hg 5d": 13, "the rest": 2}, "states_at_the_fermi_level_per_eV_per_atom_of_its_element": {"Hg 5d": 0.002, "Se 4p": 0.013}}, "ground_state": {"method": "r²SCAN+rVV10", "program": "our DFT code", "energy_above_hull_meV_per_atom": 24, "magnetic_order": "none"}, "notes_on_the_results": {"notes": ["Within 1.5 eV of the Fermi level the density of states, per eV and atom and averaged over about 0.1 eV, is highest (0.96) at the lower end of that range. Within 1.5 eV of the Fermi level it is lowest (0.003) at +0.15 eV.", "The remaining notes are on the crystal's structure and ground state.", "The crystal lies 24 meV per atom above another structure of this formula, one from the Materials Project in space group P3_221.", "The ground state's bands, in r²SCAN+rVV10, touch or overlap only slightly, and that functional can close a real gap."]}, "run_times": {"this_property": ["Our DFT code, r²SCAN+rVV10 single point with density of states (2 atoms, 10×10×10 k-mesh, 19×19×19 k-mesh for the density of states): 13 s on 4 vCPUs (AMD EPYC)."]}}